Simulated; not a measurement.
{"material": "amorphous Nb₀.₇Ba₀.₃O₂.₀₅ on Ge", "family": "amorphous insulators on silicon, germanium and other cubic channels", "design": {"channel": "Ge", "host": "Nb", "guest": "Ba", "share": 0.3, "nitrogen": 0}, "what": "one cell of amorphous Nb₀.₇Ba₀.₃O₂.₀₅", "formula": "Ba10Nb22O65", "method": "Quenched from the melt with the learned potential PET-MAD, which also gave the vibrations, and relaxed with its cell in r²SCAN (our DFT code). The gap with vibrations is from one snapshot, so its difference from the gap at rest is noisy. A gap is at Γ. It passes over one filled level for every 20 anions, and up to as many empty ones that are spread over fewer than ten atoms. Our DFT code is version 0.2.0, and VASP is version 6.6.1, in our patched build r10. PET-MAD gives forces in two ways, as the gradient of its energy and by a quicker direct prediction, which needn't agree with it. This cell was quenched with the gradient, and the glasses in the method's own check against measurements with the direct forces. The optical permittivity is from r²SCAN in VASP.", "check_against_measurements": {"summary": "This method failed its check, against internal photoemission from one group on 12 channels and photoemission from seven groups on silicon. Between channels, a change in the insulator's conduction edge over the channel's valence edge was 0.68 eV off (root mean square), where 0.5 was allowed and predicting no change gives 0.70. A change of insulator was 0.69 eV off for electrons, against 0.64, and 0.87 for holes, against 0.92. Without silica, both were about twice as far off as predicting no change. Against internal photoemission, the conduction edges of insulators other than silica lay 0.5 eV too low on silicon, on average, and 0.5 eV too high on germanium. Barriers for holes were 0.7 eV too high on average, and Al₂O₃'s and HfO₂'s on silicon 0.9 to 2.3 eV too high. Nine of the alloy channels weren't compared, SiGe among them. The channel's gap, which the barrier for electrons subtracts, is unchecked, as are the density, the permittivity and the bonds.", "properties": {}}, "caveats": ["By our own rule, a cell is partly crystallised if its cations' strongest Bragg peak is over half a perfect crystal's. Glassy ones have 0.15 to 0.4 of it, and some lie between.", "The hybrid's gaps of these glasses can miss those of real films by about 2 eV either way. Silica's is 9.9 eV against a measured 8.9 (Afanas'ev and Stesmans, 2000)."], "quench_ps": 14.4, "partly_crystallised": false, "density_g_cm3": 4.442, "optical_permittivity_zz": 3.541, "gap_ev": {"r2scan": 3.651, "hse06": 4.707, "dielectric_dependent_pbe0": 5.771, "dielectric_dependent_pbe0_with_vibrations": 5.519}, "cations": {"Ba": {"anions_around": 7.1, "median_bond_angstrom": 2.767}, "Nb": {"anions_around": 5.273, "median_bond_angstrom": 1.968}}, "largest_force_left_ev_angstrom": 0.046, "structure_from_learned_potential": {"lattice_angstrom": [[11.885, 0.0, 0.0], [0.0, 11.885, 0.0], [0.0, 0.0, 11.885]], "sites_fractional": [["O", 0.1106, 0.0489, 0.3483], ["Ba", 0.5359, 0.5135, 0.1255], ["Ba", 0.0668, 0.3911, 0.1845], ["Ba", 0.6851, 0.2278, 0.3507], ["O", 0.2187, 0.8897, 0.4978], ["O", 0.5375, 0.7055, 0.0233], ["O", 0.7324, 0.801, 0.4993], ["Nb", 0.3681, 0.8519, 0.4317], ["O", 0.9262, 0.6614, 0.6034], ["Nb", 0.0905, 0.3893, 0.702], ["O", 0.2315, 0.4235, 0.3218], ["O", 0.0877, 0.2571, 0.7885], ["Ba", 0.9219, 0.1895, 0.9222], ["O", 0.4355, 0.3189, 0.1532], ["O", 0.9179, 0.4024, 0.9929], ["O", 0.6895, 0.4843, 0.6823], ["O", 0.183, 0.1808, 0.9784], ["Nb", 0.8082, 0.5303, 0.3177], ["O", 0.2507, 0.2149, 0.2488], ["O", 0.8657, 0.6894, 0.3327], ["O", 0.9371, 0.4017, 0.6438], ["Ba", 0.3897, 0.8535, 0.0912], ["O", 0.6969, 0.5223, 0.94], ["Nb", 0.8612, 0.5418, 0.9847], ["O", 0.1033, 0.5325, 0.7709], ["Nb", 0.84, 0.5249, 0.6555], ["Nb", 0.9702, 0.9962, 0.6905], ["O", 0.6122, 0.1713, 0.1522], ["O", 0.6536, 0.0241, 0.3975], ["Nb", 0.39, 0.4937, 0.761], ["O", 0.7869, 0.551, 0.4835], ["O", 0.7721, 0.7276, 0.9487], ["O", 0.3087, 0.6883, 0.422], ["O", 0.1792, 0.9652, 0.1031], ["Nb", 0.4919, 0.21, 0.0368], ["Nb", 0.6116, 0.9226, 0.5005], ["O", 0.7386, 0.2977, 0.8293], ["O", 0.4279, 0.4839, 0.3206], ["O", 0.5839, 0.8114, 0.8167], ["Nb", 0.853, 0.8584, 0.9094], ["O", 0.0765, 0.0423, 0.5763], ["O", 0.8827, 0.8655, 0.7593], ["O", 0.8918, 0.4065, 0.3145], ["Nb", 0.1558, 0.6067, 0.9227], ["Nb", 0.6349, 0.4028, 0.832], ["Nb", 0.8795, 0.7505, 0.4804], ["Nb", 0.613, 0.688, 0.8959], ["O", 0.6149, 0.9197, 0.1352], ["O", 0.1365, 0.7751, 0.7922], ["Nb", 0.153, 0.8785, 0.9031], ["O", 0.3038, 0.5964, 0.8491], ["O", 0.7777, 0.9895, 0.95], ["O", 0.8367, 0.5672, 0.1425], ["O", 0.1659, 0.3743, 0.5754], ["O", 0.4352, 0.2587, 0.4083], ["Nb", 0.0664, 0.9333, 0.4494], ["Nb", 0.9541, 0.078, 0.2625], ["O", 0.5781, 0.0908, 0.9624], ["O", 0.1362, 0.6036, 0.2563], ["O", 0.0449, 0.7702, 0.4349], ["O", 0.1862, 0.7458, 0.0049], ["O", 0.8955, 0.168, 0.3638], ["O", 0.5155, 0.7837, 0.4492], ["Ba", 0.0162, 0.7557, 0.18], ["Nb", 0.2838, 0.5873, 0.2981], ["Nb", 0.682, 0.0387, 0.0833], ["O", 0.8251, 0.0692, 0.1589], ["O", 0.0448, 0.1608, 0.1537], ["O", 0.3571, 0.6453, 0.1784], ["O", 0.9932, 0.6305, 0.9703], ["O", 0.6401, 0.9799, 0.6355], ["O", 0.5001, 0.3693, 0.7485], ["O", 0.0631, 0.0004, 0.8223], ["O", 0.1764, 0.4937, 0.0158], ["O", 0.526, 0.5694, 0.8209], ["O", 0.8624, 0.5604, 0.8024], ["Nb", 0.2108, 0.1141, 0.1216], ["Ba", 0.2608, 0.1464, 0.4996], ["Ba", 0.1666, 0.672, 0.5992], ["O", 0.2951, 0.9302, 0.8914], ["O", 0.9852, 0.8697, 0.9869], ["O", 0.8836, 0.1107, 0.7171], ["O", 0.2714, 0.374, 0.7817], ["O", 0.9273, 0.9034, 0.5457], ["O", 0.372, 0.1073, 0.0917], ["O", 0.6626, 0.4827, 0.3001], ["Nb", 0.2537, 0.2204, 0.8329], ["Ba", 0.4803, 0.0123, 0.7727], ["O", 0.357, 0.9101, 0.2962], ["Ba", 0.554, 0.5701, 0.489], ["O", 0.3957, 0.2088, 0.8999], ["Nb", 0.3635, 0.3322, 0.2961], ["O", 0.3726, 0.5493, 0.6234], ["O", 0.4392, 0.9686, 0.5212], ["O", 0.9473, 0.9261, 0.3188], ["O", 0.5569, 0.3443, 0.9706], ["O", 0.2838, 0.1267, 0.7188]]}, "structure_after_r2scan": {"lattice_angstrom": [[11.998, 0.078, -0.358], [0.078, 11.97, 0.15], [-0.358, 0.15, 11.616]], "sites_fractional": [["O", 0.1079, 0.0485, 0.3417], ["Ba", 0.532, 0.5095, 0.1253], ["Ba", 0.0571, 0.3939, 0.2005], ["Ba", 0.6802, 0.2233, 0.3652], ["O", 0.2132, 0.8783, 0.4858], ["O", 0.5504, 0.7125, 0.0274], ["O", 0.7293, 0.807, 0.5086], ["Nb", 0.3638, 0.8374, 0.4299], ["O", 0.9306, 0.6654, 0.6145], ["Nb", 0.0849, 0.4087, 0.704], ["O", 0.2383, 0.4199, 0.3188], ["O", 0.0943, 0.2567, 0.763], ["Ba", 0.9293, 0.1902, 0.9052], ["O", 0.4488, 0.3081, 0.163], ["O", 0.9251, 0.3985, 0.9898], ["O", 0.6851, 0.4997, 0.6915], ["O", 0.1886, 0.1813, 0.9648], ["Nb", 0.811, 0.5359, 0.3193], ["O", 0.2598, 0.21, 0.2494], ["O", 0.8438, 0.699, 0.3271], ["O", 0.9226, 0.4084, 0.662], ["Ba", 0.4021, 0.8559, 0.0963], ["O", 0.7039, 0.5171, 0.9416], ["Nb", 0.8691, 0.5378, 0.9845], ["O", 0.0905, 0.5303, 0.7987], ["Nb", 0.8341, 0.5365, 0.6623], ["Nb", 0.9684, 0.9948, 0.681], ["O", 0.6262, 0.1618, 0.1524], ["O", 0.6294, 0.0222, 0.3977], ["Nb", 0.3858, 0.4971, 0.7658], ["O", 0.7826, 0.5784, 0.4919], ["O", 0.7757, 0.724, 0.9532], ["O", 0.311, 0.6785, 0.422], ["O", 0.1797, 0.9704, 0.0906], ["Nb", 0.4951, 0.205, 0.0413], ["Nb", 0.6042, 0.9193, 0.5063], ["O", 0.7346, 0.2948, 0.8244], ["O", 0.4328, 0.4774, 0.3193], ["O", 0.583, 0.7844, 0.7948], ["Nb", 0.8458, 0.8559, 0.8998], ["O", 0.0795, 0.0311, 0.5709], ["O", 0.8782, 0.8699, 0.749], ["O", 0.9181, 0.4375, 0.3573], ["Nb", 0.1619, 0.6064, 0.9436], ["Nb", 0.6315, 0.3989, 0.8361], ["Nb", 0.8692, 0.7473, 0.4831], ["Nb", 0.6179, 0.6777, 0.9008], ["O", 0.6409, 0.9136, 0.1425], ["O", 0.1254, 0.7776, 0.7982], ["Nb", 0.1518, 0.8797, 0.9079], ["O", 0.2927, 0.5951, 0.8486], ["O", 0.7604, 0.9802, 0.9305], ["O", 0.844, 0.5534, 0.1499], ["O", 0.1371, 0.4543, 0.5726], ["O", 0.4381, 0.2543, 0.4217], ["Nb", 0.0581, 0.9281, 0.4418], ["Nb", 0.9611, 0.0877, 0.2431], ["O", 0.5644, 0.0791, 0.9646], ["O", 0.1386, 0.6056, 0.2509], ["O", 0.03, 0.7668, 0.4306], ["O", 0.1887, 0.7482, 0.0173], ["O", 0.8946, 0.1856, 0.3285], ["O", 0.5145, 0.779, 0.4442], ["Ba", 0.0022, 0.7554, 0.1833], ["Nb", 0.2857, 0.5824, 0.2935], ["Nb", 0.6895, 0.0332, 0.0756], ["O", 0.8438, 0.0703, 0.1218], ["O", 0.0547, 0.1697, 0.1409], ["O", 0.3614, 0.6483, 0.1802], ["O", 0.0031, 0.6212, 0.993], ["O", 0.6362, 0.984, 0.6403], ["O", 0.4976, 0.3749, 0.7429], ["O", 0.0594, 0.0036, 0.822], ["O", 0.1989, 0.4945, 0.04], ["O", 0.5141, 0.555, 0.8554], ["O", 0.8623, 0.5774, 0.8124], ["Nb", 0.2156, 0.1159, 0.1129], ["Ba", 0.276, 0.1126, 0.4828], ["Ba", 0.1638, 0.6733, 0.606], ["O", 0.2941, 0.922, 0.8902], ["O", 0.9778, 0.8701, 0.9828], ["O", 0.8837, 0.1124, 0.6916], ["O", 0.2658, 0.3801, 0.766], ["O", 0.9238, 0.9029, 0.5357], ["O", 0.3753, 0.1056, 0.0936], ["O", 0.6748, 0.4651, 0.3077], ["Nb", 0.2547, 0.2234, 0.8174], ["Ba", 0.4769, 0.9929, 0.7726], ["O", 0.3494, 0.9131, 0.2974], ["Ba", 0.553, 0.5677, 0.4928], ["O", 0.3927, 0.2238, 0.9039], ["Nb", 0.3682, 0.3265, 0.2994], ["O", 0.3795, 0.5675, 0.6301], ["O", 0.431, 0.9472, 0.5345], ["O", 0.9425, 0.9367, 0.3058], ["O", 0.5673, 0.3362, 0.9769], ["O", 0.2944, 0.1292, 0.7096]]}, "run_times": ["r²SCAN and HSE06 on the channel's crystal in our DFT code (8 atoms): 44 s on 16 vCPUs (Intel Xeon).", "melt and quench of the insulator on the channel with PET-MAD, 10 runs (226 atoms): 561 to 2,130 s each on 16 vCPUs (AMD EPYC, Intel Xeon).", "r²SCAN relaxation of the stack in our DFT code, 10 runs (226 atoms): 341 to 716 s each on 16 vCPUs (AMD EPYC, Intel Xeon).", "melt, quench and vibrations of the glass with PET-MAD, on its energy's gradient, 6 runs (97 atoms): 2,370 to 2,499 s each on 4 vCPUs (AMD EPYC).", "r²SCAN relaxation of the glass in our DFT code, 6 runs (97 atoms): 139 to 455 s each on 16 vCPUs (AMD EPYC).", "levels of the glass in our DFT code, once with HSE06 and twice with dielectric-dependent PBE0, 6 runs (97 atoms): 249 to 489 s each on 16 vCPUs (AMD EPYC)."]}